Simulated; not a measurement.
{"material": "amorphous Hf₀.₈Ti₀.₂O₁.₄₅N₀.₃₆ on Ge", "family": "amorphous insulators on silicon, germanium and other cubic channels", "design": {"channel": "Ge", "host": "Hf", "guest": "Ti", "share": 0.2, "nitrogen": 0.2}, "what": "one periodic stack of amorphous Hf₀.₈Ti₀.₂O₁.₄₅N₀.₃₆ and Ge(001), with two interfaces", "formula": "Hf36Ti9Ge88N20O76", "method": "A stack is periodic, with two abrupt interfaces on Ge(001), and has no native oxide, interlayer, hydrogen or fixed charge. The insulator has just enough extra anions to take the electrons of the faces' cut bonds. The insulator was melted and quenched between the faces by the learned potential PET-MAD, with every mass set to 25 u, under restraints that keep the channel whole, its back bonds free of anions, the anions apart and the film unpolarised. Then r²SCAN relaxed it for up to about eight steps at one k-point, with the channel's inner planes held, and lined up the two sides by the potentials at their atoms. The insulator's edges are medians over 6 cells of the glass alone, which PET-MAD quenched and r²SCAN relaxed. They are from PBE0 with 1/ε∞ of exact exchange, in one snapshot of PET-MAD's zero-point and 300 K vibrations. The channel's edges are HSE06's at r²SCAN's lattice, with the valence edge raised as spin–orbit coupling raises r²SCAN's. The code is our DFT code, but for the channel's lattice and spin–orbit shift and the glass's ε∞, which are VASP's.", "check_against_measurements": {"summary": "This method failed its check, against internal photoemission from one group on 12 channels and photoemission from seven groups on silicon. Between channels, a change in the insulator's conduction edge over the channel's valence edge was 0.68 eV off (root mean square), where 0.5 was allowed and predicting no change gives 0.70. A change of insulator was 0.69 eV off for electrons, against 0.64, and 0.87 for holes, against 0.92. Without silica, both were about twice as far off as predicting no change. Against internal photoemission, the conduction edges of insulators other than silica lay 0.5 eV too low on silicon, on average, and 0.5 eV too high on germanium. Barriers for holes were 0.7 eV too high on average, and Al₂O₃'s and HfO₂'s on silicon 0.9 to 2.3 eV too high. Nine of the alloy channels weren't compared, SiGe among them. The channel's gap, which the barrier for electrons subtracts, is unchecked, as are the density, the permittivity and the bonds.", "properties": {}}, "caveats": ["The potential feels no long-range field, and it sets where the ions near the interface end up, and so the interface's dipole. Melting eight pairs again in r²SCAN moved their mean barriers by up to 0.7 eV, and the standard errors leave that out.", "A stack has a gap if r²SCAN gives it over 0.3 eV at its one k-point. The others are averaged in, and the mean is unsound if they are the majority.", "By our own rule, a cell is partly crystallised if its cations' strongest Bragg peak is over half a perfect crystal's. Glassy ones have 0.15 to 0.4 of it, and some lie between.", "The hybrid's gaps of these glasses can miss those of real films by about 2 eV either way. Silica's is 9.9 eV against a measured 8.9 (Afanas'ev and Stesmans, 2000)."], "against_photoemission": "This very pair wasn't compared. In the check's HfO₂ on Ge, the insulator's conduction edge over the channel's valence edge is 0.52 eV above one group's measured value, and the barrier for holes is within 0.1 eV of what follows from that group's gap of the insulator. Nitrogen moves the valence edge, and this design may miss by another amount.", "this_stack": {"electron_barrier_ev": 1.584, "hole_barrier_ev": 2.268, "r2scan_gap_at_one_k_point_ev": 0.328}, "mean_of_all_stacks": {"electron_barrier_ev": 1.521, "hole_barrier_ev": 2.332, "percent_with_a_gap": 80.0}, "partly_crystallised": false, "strongest_bragg_peak_of_the_cations": 0.245, "mean_atom_of_the_channel_faces": {"bonds_to_insulator_anions": 1.75, "bonds_to_insulator_cations": 0.188, "bonds_along_the_face": 0.125, "share_with_under_four_bonds": 0.062}, "largest_force_left_ev_angstrom": 0.045, "quench_ps": 14.1, "structure_from_learned_potential": {"lattice_angstrom": [[11.361, 0.0, 0.0], [0.0, 11.361, 0.0], [0.0, 0.0, 31.371]], "sites_fractional": [["Ge", 0.0209, 0.0447, 0.4517], ["Ge", 0.2499, 0.2429, 0.4582], ["Ge", 0.9738, 0.4802, 0.4532], ["Ge", 0.2589, 0.7632, 0.4453], ["Ge", 0.4855, 0.9544, 0.4611], ["Ge", 0.748, 0.2906, 0.4511], ["Ge", 0.5583, 0.574, 0.4438], ["Ge", 0.722, 0.7219, 0.4616], ["Ge", 0.1286, 0.374, 0.4109], ["Ge", 0.383, 0.1173, 0.4141], ["Ge", 0.1203, 0.8889, 0.4064], ["Ge", 0.3768, 0.6236, 0.404], ["Ge", 0.6209, 0.396, 0.4022], ["Ge", 0.8619, 0.1366, 0.41], ["Ge", 0.6319, 0.8645, 0.4103], ["Ge", 0.8658, 0.6314, 0.41], ["Ge", 0.0003, 0.2517, 0.3641], ["Ge", 0.256, 0.0062, 0.3631], ["Ge", 0.9981, 0.7516, 0.3643], ["Ge", 0.248, 0.4961, 0.3627], ["Ge", 0.4985, 0.249, 0.3648], ["Ge", 0.7479, 0.999, 0.3648], ["Ge", 0.5003, 0.7548, 0.3612], ["Ge", 0.7573, 0.5059, 0.3595], ["Ge", 0.125, 0.125, 0.3169], ["Ge", 0.375, 0.375, 0.3169], ["Ge", 0.125, 0.625, 0.3169], ["Ge", 0.375, 0.875, 0.3169], ["Ge", 0.625, 0.125, 0.3169], ["Ge", 0.875, 0.375, 0.3169], ["Ge", 0.625, 0.625, 0.3169], ["Ge", 0.875, 0.875, 0.3169], ["Ge", 0.0, 0.0, 0.2716], ["Ge", 0.25, 0.25, 0.2716], ["Ge", 0.0, 0.5, 0.2716], ["Ge", 0.25, 0.75, 0.2716], ["Ge", 0.5, 0.0, 0.2716], ["Ge", 0.75, 0.25, 0.2716], ["Ge", 0.5, 0.5, 0.2716], ["Ge", 0.75, 0.75, 0.2716], ["Ge", 0.125, 0.375, 0.2263], ["Ge", 0.375, 0.125, 0.2263], ["Ge", 0.125, 0.875, 0.2263], ["Ge", 0.375, 0.625, 0.2263], ["Ge", 0.625, 0.375, 0.2263], ["Ge", 0.875, 0.125, 0.2263], ["Ge", 0.625, 0.875, 0.2263], ["Ge", 0.875, 0.625, 0.2263], ["Ge", 0.0, 0.25, 0.1811], ["Ge", 0.25, 0.0, 0.1811], ["Ge", 0.0, 0.75, 0.1811], ["Ge", 0.25, 0.5, 0.1811], ["Ge", 0.5, 0.25, 0.1811], ["Ge", 0.75, 0.0, 0.1811], ["Ge", 0.5, 0.75, 0.1811], ["Ge", 0.75, 0.5, 0.1811], ["Ge", 0.125, 0.125, 0.1358], ["Ge", 0.375, 0.375, 0.1358], ["Ge", 0.125, 0.625, 0.1358], ["Ge", 0.375, 0.875, 0.1358], ["Ge", 0.625, 0.125, 0.1358], ["Ge", 0.875, 0.375, 0.1358], ["Ge", 0.625, 0.625, 0.1358], ["Ge", 0.875, 0.875, 0.1358], ["Ge", 0.0001, 0.997, 0.0873], ["Ge", 0.2525, 0.2486, 0.0912], ["Ge", 0.0025, 0.4962, 0.0907], ["Ge", 0.2495, 0.7501, 0.0899], ["Ge", 0.5025, 0.9969, 0.0909], ["Ge", 0.757, 0.2472, 0.0879], ["Ge", 0.5041, 0.5003, 0.0872], ["Ge", 0.7518, 0.7473, 0.0881], ["Ge", 0.1323, 0.373, 0.0465], ["Ge", 0.3787, 0.1262, 0.0473], ["Ge", 0.1276, 0.8718, 0.0413], ["Ge", 0.3804, 0.6349, 0.0441], ["Ge", 0.6414, 0.3803, 0.0407], ["Ge", 0.8735, 0.1134, 0.0393], ["Ge", 0.6178, 0.8663, 0.0442], ["Ge", 0.8814, 0.6188, 0.0436], ["Ge", 0.0057, 0.2525, 0.9999], ["Ge", 0.2675, 0.9947, 1.0], ["Ge", 0.0266, 0.7165, 0.9973], ["Ge", 0.2407, 0.5149, 0.0027], ["Ge", 0.5277, 0.2283, 0.0036], ["Ge", 0.7183, 0.0045, 0.9959], ["Ge", 0.4866, 0.7641, 0.9923], ["Ge", 0.7963, 0.4788, 0.9902], ["O", 0.5139, 0.5591, 0.9302], ["Hf", 0.9963, 0.0969, 0.6414], ["O", 0.7167, 0.4976, 0.806], ["O", 0.9449, 0.4607, 0.6671], ["O", 0.6487, 0.2686, 0.4944], ["O", 0.9145, 0.7567, 0.6616], ["Hf", 0.2673, 0.017, 0.6029], ["Hf", 0.8073, 0.1119, 0.8404], ["O", 0.0313, 0.5556, 0.6052], ["O", 0.7597, 0.9209, 0.9508], ["O", 0.3764, 0.6205, 0.7371], ["O", 0.5698, 0.6705, 0.7698], ["O", 0.0306, 0.5281, 0.5019], ["O", 0.5188, 0.523, 0.4959], ["O", 0.1259, 0.6047, 0.9817], ["O", 0.0958, 0.6309, 0.8801], ["Hf", 0.3204, 0.7995, 0.5344], ["O", 0.3157, 0.7751, 0.907], ["Hf", 0.6511, 0.9178, 0.7583], ["Hf", 0.7578, 0.6423, 0.7672], ["N", 0.6166, 0.1161, 0.9753], ["Hf", 0.096, 0.0706, 0.9092], ["O", 0.5343, 0.852, 0.9069], ["O", 0.4616, 0.382, 0.5726], ["Hf", 0.38, 0.9536, 0.9148], ["N", 0.7922, 0.0378, 0.777], ["N", 0.6664, 0.0208, 0.6999], ["O", 0.5456, 0.6935, 0.8516], ["N", 0.6503, 0.3855, 0.6448], ["O", 0.0752, 0.7966, 0.807], ["N", 0.2047, 0.2575, 0.7458], ["O", 0.9832, 0.9873, 0.5053], ["N", 0.0729, 0.0204, 0.5852], ["O", 0.0533, 0.2326, 0.9453], ["N", 0.9608, 0.4225, 0.8771], ["Hf", 0.588, 0.9073, 0.5694], ["O", 0.7622, 0.2795, 0.8241], ["Hf", 0.7928, 0.4218, 0.6952], ["Ti", 0.2944, 0.3121, 0.5643], ["O", 0.4446, 0.1153, 0.8958], ["N", 0.1253, 0.1502, 0.4765], ["Hf", 0.9238, 0.8857, 0.7934], ["O", 0.9809, 0.0065, 0.9504], ["Hf", 0.2846, 0.5249, 0.6962], ["O", 0.3415, 0.2765, 0.6235], ["Ti", 0.1718, 0.1259, 0.7854], ["O", 0.2531, 0.9632, 0.5328], ["O", 0.4369, 0.1265, 0.6914], ["O", 0.8091, 0.5372, 0.9388], ["Hf", 0.3834, 0.3105, 0.7658], ["O", 0.0054, 0.7599, 0.5589], ["O", 0.6871, 0.5533, 0.7104], ["N", 0.3383, 0.3085, 0.5022], ["O", 0.3548, 0.5654, 0.872], ["O", 0.7981, 0.7422, 0.8856], ["Hf", 0.6066, 0.1822, 0.7125], ["O", 0.1928, 0.7195, 0.4958], ["O", 0.958, 0.2656, 0.7761], ["Hf", 0.4142, 0.4207, 0.9132], ["Hf", 0.5311, 0.6648, 0.7049], ["O", 0.0733, 0.9006, 0.8858], ["Hf", 0.2849, 0.2235, 0.6818], ["O", 0.3397, 0.7934, 0.8099], ["O", 0.1522, 0.1519, 0.8477], ["N", 0.2418, 0.0456, 0.9464], ["Hf", 0.8007, 0.8998, 0.6664], ["N", 0.2932, 0.9732, 0.8584], ["O", 0.7488, 0.8788, 0.5484], ["Hf", 0.9031, 0.8823, 0.9172], ["Hf", 0.0574, 0.3639, 0.7313], ["O", 0.8646, 0.3778, 0.4719], ["Hf", 0.9184, 0.9099, 0.5625], ["Hf", 0.1013, 0.6194, 0.548], ["Ti", 0.3144, 0.1675, 0.8599], ["O", 0.0757, 0.4456, 0.8011], ["O", 0.557, 0.2508, 0.7696], ["N", 0.3901, 0.3668, 0.7022], ["Hf", 0.3617, 0.7023, 0.6231], ["O", 0.0178, 0.0414, 0.778], ["O", 0.2365, 0.1652, 0.5626], ["Hf", 0.6009, 0.3707, 0.8172], ["O", 0.2098, 0.6482, 0.6542], ["Hf", 0.0295, 0.63, 0.6651], ["Hf", 0.418, 0.6266, 0.8042], ["Hf", 0.1779, 0.489, 0.8557], ["Ti", 0.0615, 0.3913, 0.6205], ["Hf", 0.0536, 0.6272, 0.7804], ["O", 0.2831, 0.3393, 0.874], ["N", 0.8634, 0.9936, 0.6176], ["O", 0.9235, 0.0094, 0.6983], ["O", 0.4743, 0.7722, 0.5693], ["Ti", 0.9068, 0.1262, 0.7423], ["N", 0.1102, 0.5549, 0.7226], ["O", 0.9863, 0.2586, 0.6111], ["O", 0.5286, 0.983, 0.5148], ["O", 0.2208, 0.6079, 0.8098], ["O", 0.4799, 0.936, 0.7405], ["N", 0.4404, 0.4444, 0.8002], ["Ti", 0.916, 0.2993, 0.9133], ["O", 0.5621, 0.9326, 0.8162], ["O", 0.9906, 0.2228, 0.6968], ["Hf", 0.8906, 0.4088, 0.8138], ["O", 0.906, 0.5993, 0.822], ["O", 0.1687, 0.406, 0.574], ["Ti", 0.4598, 0.6866, 0.903], ["N", 0.4477, 0.7899, 0.6701], ["O", 0.3902, 0.897, 0.9827], ["O", 0.9645, 0.7337, 0.9448], ["N", 0.4396, 0.5539, 0.6532], ["O", 0.8638, 0.9366, 0.8528], ["O", 0.9186, 0.7342, 0.7532], ["O", 0.8857, 0.4794, 0.7489], ["O", 0.5452, 0.3309, 0.8751], ["O", 0.6907, 0.7837, 0.7159], ["Ti", 0.1269, 0.0608, 0.5317], ["O", 0.4487, 0.0076, 0.61], ["O", 0.6769, 0.0572, 0.876], ["Hf", 0.916, 0.605, 0.8933], ["O", 0.2891, 0.4491, 0.9556], ["O", 0.7661, 0.2616, 0.7177], ["Hf", 0.3853, 0.9608, 0.7969], ["O", 0.6438, 0.8888, 0.6312], ["N", 0.3555, 0.1586, 0.8048], ["O", 0.1876, 0.0858, 0.6556], ["O", 0.4904, 0.297, 0.9535], ["O", 0.1627, 0.3742, 0.6681], ["O", 0.7495, 0.8024, 0.8001], ["Hf", 0.6055, 0.1877, 0.9137], ["Hf", 0.2012, 0.8035, 0.8563], ["N", 0.3843, 0.8334, 0.4722], ["N", 0.5961, 0.2959, 0.6582], ["O", 0.76, 0.2726, 0.9141], ["Hf", 0.5079, 0.3617, 0.5127], ["O", 0.274, 0.6426, 0.5652], ["O", 0.2653, 0.8455, 0.6015], ["Ti", 0.4682, 0.3947, 0.6367], ["Hf", 0.5081, 0.9561, 0.6705], ["Hf", 0.6584, 0.8424, 0.8613], ["O", 0.2396, 0.0026, 0.7618], ["O", 0.902, 0.3604, 0.9776], ["O", 0.94, 0.1608, 0.8788]]}, "structure_after_r2scan": {"lattice_angstrom": [[11.361, 0.0, 0.0], [0.0, 11.361, 0.0], [0.0, 0.0, 31.371]], "sites_fractional": [["Ge", 0.0209, 0.0458, 0.452], ["Ge", 0.2474, 0.2433, 0.4601], ["Ge", 0.9714, 0.4795, 0.4546], ["Ge", 0.2581, 0.7639, 0.4467], ["Ge", 0.4824, 0.954, 0.4636], ["Ge", 0.7466, 0.2887, 0.4511], ["Ge", 0.5545, 0.5709, 0.4449], ["Ge", 0.7187, 0.7186, 0.4626], ["Ge", 0.1274, 0.3752, 0.4104], ["Ge", 0.382, 0.1198, 0.4134], ["Ge", 0.1194, 0.8883, 0.4078], ["Ge", 0.3742, 0.6241, 0.4055], ["Ge", 0.6198, 0.3955, 0.4028], ["Ge", 0.861, 0.1349, 0.4106], ["Ge", 0.6309, 0.8634, 0.4102], ["Ge", 0.8643, 0.6339, 0.4095], ["Ge", 0.9993, 0.2509, 0.3647], ["Ge", 0.2549, 0.0047, 0.3638], ["Ge", 0.9991, 0.7512, 0.3643], ["Ge", 0.2486, 0.4971, 0.3626], ["Ge", 0.4991, 0.249, 0.3643], ["Ge", 0.7468, 0.9985, 0.3647], ["Ge", 0.4985, 0.7544, 0.3621], ["Ge", 0.7577, 0.5056, 0.3603], ["Ge", 0.125, 0.125, 0.3169], ["Ge", 0.375, 0.375, 0.3169], ["Ge", 0.125, 0.625, 0.3169], ["Ge", 0.375, 0.875, 0.3169], ["Ge", 0.625, 0.125, 0.3169], ["Ge", 0.875, 0.375, 0.3169], ["Ge", 0.625, 0.625, 0.3169], ["Ge", 0.875, 0.875, 0.3169], ["Ge", 0.0, 0.0, 0.2716], ["Ge", 0.25, 0.25, 0.2716], ["Ge", 0.0, 0.5, 0.2716], ["Ge", 0.25, 0.75, 0.2716], ["Ge", 0.5, 0.0, 0.2716], ["Ge", 0.75, 0.25, 0.2716], ["Ge", 0.5, 0.5, 0.2716], ["Ge", 0.75, 0.75, 0.2716], ["Ge", 0.125, 0.375, 0.2263], ["Ge", 0.375, 0.125, 0.2263], ["Ge", 0.125, 0.875, 0.2263], ["Ge", 0.375, 0.625, 0.2263], ["Ge", 0.625, 0.375, 0.2263], ["Ge", 0.875, 0.125, 0.2263], ["Ge", 0.625, 0.875, 0.2263], ["Ge", 0.875, 0.625, 0.2263], ["Ge", 0.0, 0.25, 0.1811], ["Ge", 0.25, 0.0, 0.1811], ["Ge", 0.0, 0.75, 0.1811], ["Ge", 0.25, 0.5, 0.1811], ["Ge", 0.5, 0.25, 0.1811], ["Ge", 0.75, 0.0, 0.1811], ["Ge", 0.5, 0.75, 0.1811], ["Ge", 0.75, 0.5, 0.1811], ["Ge", 0.125, 0.125, 0.1358], ["Ge", 0.375, 0.375, 0.1358], ["Ge", 0.125, 0.625, 0.1358], ["Ge", 0.375, 0.875, 0.1358], ["Ge", 0.625, 0.125, 0.1358], ["Ge", 0.875, 0.375, 0.1358], ["Ge", 0.625, 0.625, 0.1358], ["Ge", 0.875, 0.875, 0.1358], ["Ge", 0.9986, 0.9973, 0.0881], ["Ge", 0.2518, 0.249, 0.0926], ["Ge", 0.0017, 0.4968, 0.0915], ["Ge", 0.2488, 0.7497, 0.0904], ["Ge", 0.5028, 0.9959, 0.0913], ["Ge", 0.7563, 0.2474, 0.0884], ["Ge", 0.5034, 0.4997, 0.0884], ["Ge", 0.7505, 0.7482, 0.0894], ["Ge", 0.1313, 0.3727, 0.0477], ["Ge", 0.3755, 0.1248, 0.049], ["Ge", 0.1247, 0.8719, 0.0422], ["Ge", 0.3795, 0.6326, 0.0454], ["Ge", 0.6367, 0.378, 0.0415], ["Ge", 0.8699, 0.1113, 0.0396], ["Ge", 0.6153, 0.8627, 0.0446], ["Ge", 0.8779, 0.6192, 0.0454], ["Ge", 0.9996, 0.2551, 0.0038], ["Ge", 0.2663, 0.9931, 0.0026], ["Ge", 0.024, 0.7145, 1.0], ["Ge", 0.2385, 0.5137, 0.0044], ["Ge", 0.5237, 0.2243, 0.0061], ["Ge", 0.7138, 0.002, 0.997], ["Ge", 0.4818, 0.761, 0.9933], ["Ge", 0.7917, 0.4799, 0.9934], ["O", 0.5092, 0.5541, 0.9328], ["Hf", 0.9944, 0.0971, 0.6434], ["O", 0.7123, 0.4927, 0.8079], ["O", 0.939, 0.4628, 0.6677], ["O", 0.6478, 0.2671, 0.4946], ["O", 0.9128, 0.7559, 0.6643], ["Hf", 0.2635, 0.0172, 0.6037], ["Hf", 0.8053, 0.1074, 0.8429], ["O", 0.0341, 0.5576, 0.6073], ["O", 0.7561, 0.9201, 0.9516], ["O", 0.3748, 0.6183, 0.7398], ["O", 0.5683, 0.6707, 0.7724], ["O", 0.0244, 0.526, 0.504], ["O", 0.5181, 0.5201, 0.4972], ["O", 0.1249, 0.6057, 0.9843], ["O", 0.0904, 0.624, 0.8816], ["Hf", 0.3166, 0.7962, 0.5366], ["O", 0.3117, 0.7729, 0.9098], ["Hf", 0.6467, 0.9128, 0.7605], ["Hf", 0.7557, 0.6391, 0.7702], ["N", 0.6085, 0.1109, 0.9775], ["Hf", 0.0905, 0.0716, 0.9136], ["O", 0.531, 0.8499, 0.9094], ["O", 0.4624, 0.3765, 0.574], ["Hf", 0.3782, 0.9521, 0.9175], ["N", 0.7869, 0.0353, 0.7794], ["N", 0.6627, 0.0188, 0.7023], ["O", 0.5434, 0.6901, 0.8548], ["N", 0.6432, 0.3851, 0.6481], ["O", 0.0719, 0.7926, 0.8109], ["N", 0.2015, 0.2528, 0.7481], ["O", 0.982, 0.9875, 0.5055], ["N", 0.07, 0.0244, 0.5857], ["O", 0.0472, 0.2305, 0.9496], ["N", 0.9441, 0.42, 0.8806], ["Hf", 0.5832, 0.9087, 0.5713], ["O", 0.7573, 0.2748, 0.8277], ["Hf", 0.7942, 0.4185, 0.6988], ["Ti", 0.2925, 0.3104, 0.5657], ["O", 0.4404, 0.1124, 0.8976], ["N", 0.124, 0.1512, 0.4772], ["Hf", 0.9222, 0.8809, 0.7955], ["O", 0.9769, 0.003, 0.9538], ["Hf", 0.2797, 0.5248, 0.6995], ["O", 0.3368, 0.2787, 0.6251], ["Ti", 0.1682, 0.1201, 0.7874], ["O", 0.2509, 0.9604, 0.5344], ["O", 0.4338, 0.1245, 0.6929], ["O", 0.8007, 0.5408, 0.9425], ["Hf", 0.3802, 0.3071, 0.7686], ["O", 0.0032, 0.7612, 0.5599], ["O", 0.6849, 0.548, 0.7128], ["N", 0.3378, 0.3088, 0.5028], ["O", 0.351, 0.5625, 0.8744], ["O", 0.7955, 0.7408, 0.8876], ["Hf", 0.6036, 0.1787, 0.7159], ["O", 0.1925, 0.7159, 0.4969], ["O", 0.9547, 0.2598, 0.78], ["Hf", 0.4112, 0.4158, 0.9159], ["Hf", 0.5302, 0.6609, 0.7075], ["O", 0.0721, 0.9008, 0.8897], ["Hf", 0.2829, 0.2227, 0.6836], ["O", 0.3369, 0.7896, 0.8134], ["O", 0.147, 0.1451, 0.8493], ["N", 0.2386, 0.0436, 0.9492], ["Hf", 0.7993, 0.8992, 0.6685], ["N", 0.2914, 0.97, 0.8609], ["O", 0.7447, 0.8823, 0.55], ["Hf", 0.9014, 0.8794, 0.9192], ["Hf", 0.0549, 0.3586, 0.7353], ["O", 0.8626, 0.377, 0.4717], ["Hf", 0.9147, 0.9108, 0.5627], ["Hf", 0.0969, 0.6195, 0.5494], ["Ti", 0.309, 0.161, 0.8617], ["O", 0.0705, 0.4424, 0.8049], ["O", 0.5527, 0.2466, 0.7727], ["N", 0.3868, 0.3657, 0.7051], ["Hf", 0.3567, 0.7018, 0.6256], ["O", 0.0129, 0.0359, 0.7793], ["O", 0.2386, 0.1631, 0.5626], ["Hf", 0.5982, 0.3664, 0.82], ["O", 0.2074, 0.6515, 0.6584], ["Hf", 0.0269, 0.6293, 0.6676], ["Hf", 0.4159, 0.6243, 0.8068], ["Hf", 0.1821, 0.4882, 0.858], ["Ti", 0.0578, 0.3906, 0.6229], ["Hf", 0.0518, 0.6224, 0.784], ["O", 0.28, 0.3347, 0.8762], ["N", 0.8661, 0.9894, 0.6192], ["O", 0.92, 0.0099, 0.6998], ["O", 0.4718, 0.7722, 0.5702], ["Ti", 0.9013, 0.1235, 0.7448], ["N", 0.1059, 0.55, 0.7254], ["O", 0.9804, 0.2586, 0.6141], ["O", 0.5263, 0.9871, 0.5165], ["O", 0.2212, 0.6011, 0.8105], ["O", 0.4761, 0.9337, 0.7422], ["N", 0.4385, 0.4409, 0.8029], ["Ti", 0.9081, 0.2965, 0.9172], ["O", 0.5584, 0.9281, 0.8184], ["O", 0.9827, 0.2253, 0.6997], ["Hf", 0.8856, 0.4043, 0.8173], ["O", 0.8998, 0.5953, 0.8239], ["O", 0.1651, 0.4004, 0.576], ["Ti", 0.4562, 0.6841, 0.9066], ["N", 0.4493, 0.7856, 0.6717], ["O", 0.3878, 0.8958, 0.9852], ["O", 0.9611, 0.731, 0.9474], ["N", 0.4327, 0.5516, 0.6553], ["O", 0.8657, 0.935, 0.8547], ["O", 0.9172, 0.729, 0.7559], ["O", 0.8833, 0.4712, 0.7513], ["O", 0.5434, 0.3293, 0.8782], ["O", 0.6891, 0.7805, 0.7178], ["Ti", 0.1242, 0.0577, 0.5323], ["O", 0.4455, 0.007, 0.6109], ["O", 0.6736, 0.0566, 0.8781], ["Hf", 0.9099, 0.6018, 0.896], ["O", 0.2828, 0.4483, 0.9568], ["O", 0.7612, 0.258, 0.721], ["Hf", 0.3818, 0.956, 0.7987], ["O", 0.6426, 0.8929, 0.6327], ["N", 0.3515, 0.1524, 0.8067], ["O", 0.1847, 0.086, 0.6567], ["O", 0.4828, 0.2925, 0.9564], ["O", 0.1585, 0.3728, 0.6702], ["O", 0.7473, 0.7994, 0.8024], ["Hf", 0.6005, 0.1846, 0.916], ["Hf", 0.1984, 0.8053, 0.8598], ["N", 0.3823, 0.8339, 0.4741], ["N", 0.5887, 0.2999, 0.6622], ["O", 0.7534, 0.2706, 0.9204], ["Hf", 0.5078, 0.359, 0.5138], ["O", 0.2684, 0.6413, 0.5678], ["O", 0.2628, 0.8455, 0.6032], ["Ti", 0.4621, 0.3964, 0.6378], ["Hf", 0.5052, 0.9539, 0.6719], ["Hf", 0.653, 0.8378, 0.8637], ["O", 0.234, 0.9942, 0.7647], ["O", 0.8984, 0.3637, 0.9811], ["O", 0.9349, 0.1604, 0.8825]]}, "definitions": "The barrier for holes is the channel's valence edge less the insulator's, and that for electrons is the insulator's conduction edge less the channel's. By our own rule, the glass's valence edge passes over one filled level for every 20 anions, which in oxides usually puts it 0.2 to 0.7 eV under the highest, and with nitrogen can put it further. Its conduction edge passes over up to as many empty levels that are spread over fewer than ten atoms.", "run_times": ["r²SCAN and HSE06 on the channel's crystal in our DFT code (8 atoms): 44 s on 16 vCPUs (Intel Xeon).", "melt, quench and vibrations of the glass with PET-MAD, 6 runs (99 atoms): 696 to 803 s each on 4 vCPUs (Intel Xeon).", "r²SCAN relaxation of the glass in our DFT code, 6 runs (99 atoms): 232 to 465 s each on 16 vCPUs (AMD EPYC, Intel Xeon).", "levels of the glass in our DFT code, once with HSE06 and twice with dielectric-dependent PBE0, 6 runs (99 atoms): 440 to 989 s each on 16 vCPUs (AMD EPYC, Intel Xeon).", "melt and quench of the insulator on the channel with PET-MAD, 10 runs (229 atoms): 404 to 2,013 s each on 16 vCPUs (AMD EPYC, Intel Xeon).", "r²SCAN relaxation of the stack in our DFT code, 10 runs (229 atoms): 400 to 753 s each on 16 vCPUs (AMD EPYC, Intel Xeon)."]}